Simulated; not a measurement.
{"formula": "Ti2Pd5Pt5", "space_group": "C2/m", "property": "relaxed structure and formation energy", "method": {"name": "r²SCAN", "program": "our DFT code", "known_error": "On alloys and other crystals with few anions or none in our tests, it missed measured formation enthalpies by 0.05 eV per atom and volumes by 1.5% on average. Its competing phases and elements may have used any of our builds. Put on one zero, their energies agreed within 0.13 meV per atom in nine of ten, but about one magnetic run in fifty ended in another state."}, "notes": ["A learned potential took the relaxation's first steps, and DFT finished it. No distortion of lower symmetry was looked for, except any that an order of spins or orbitals brings, so the crystal may be unstable against one.", "The values with spin–orbit coupling rest on a further run, with no atom moved. All the others leave it out. In our tests on six compounds, our DFT code and VASP differed by 0.01 eV per atom on average in the coupling's effect on the formation energy.", "The hull is built from a list of measured and predicted phases of these elements, in the same method. Most of those were relaxed by a learned potential and then loosely by DFT, which in a few left the potential's cell as it was.", "In our tests the cohesive energies of 22 transition metals missed by 0.4 eV per atom on average, and a compound carries its elements' errors in proportion.", "The states at the Fermi level are averaged over about 0.1 eV.", "A label such as Pd1 counts that element's sites, in the structure's order.", "The formation energy is relative to ω-Ti (lower in r²SCAN than its usual form), fcc Pd (ferromagnetic in r²SCAN, unlike the real metal; the moments lower that metal by about 10 meV per Pd atom) and fcc Pt.", "Our list of phases has no other structure of this formula, so none was compared."], "values": {"formation_energy_eV_per_atom": -0.603, "energy_above_hull_meV_per_atom": 6, "cohesive_energy_eV_per_atom": 5.46, "band_gap_eV": 0.0, "states_at_fermi_level_per_eV_per_atom": 0.73, "unenhanced_sommerfeld_coefficient_mJ_per_K2_per_mol_of_atoms": 1.72, "density_g_per_cm3": 14.81, "volume_Å3_per_atom": 14.98, "magnetic_order": "none", "formation_energy_with_spin_orbit_eV_per_atom": -0.589, "band_gap_with_spin_orbit_eV": 0.0, "states_at_fermi_level_with_spin_orbit_per_eV_per_atom": 0.73, "dimensions_of_bonding": 3, "is_polar": false, "nearest_neighbours_Å": {"Ti–Pt": 2.7, "Pt–Pt": 2.71, "Ti–Pd": 2.71, "Pd–Pt": 2.74}, "neighbours": {"Ti": "7 Pt (2 at 2.70, 3 at 2.75 and 2 at 2.80 Å) and 5 Pd at 2.71 to 2.82 Å [cuboctahedron]", "Pd1": "2 Ti at 2.74 Å, 8 Pt (4 at 2.75 and 4 at 2.78 Å) and 2 Pd at 2.85 Å [cuboctahedron]", "Pd2": "5 Pt (2 at 2.74, 2 at 2.76 and 1 at 2.85 Å), 5 Pd (2 at 2.75, 2 at 2.77 and 1 at 2.81 Å) and 2 Ti at 2.79 and 2.82 Å [cuboctahedron]", "Pd3": "2 Ti at 2.71 Å, 6 Pt at 2.74 to 2.84 Å and 4 Pd (2 at 2.75, 1 at 2.81 and 1 at 2.85 Å) [cuboctahedron]", "Pt1": "2 Pt at 2.71 Å, 6 Pd at 2.74 Å and 4 Ti at 2.80 Å [cuboctahedron]", "Pt2": "3 Ti at 2.75 Å, 5 Pd (2 at 2.75, 1 at 2.76 and 2 at 2.78 Å) and 4 Pt (2 at 2.75, 1 at 2.76 and 1 at 2.83 Å) [cuboctahedron]", "Pt3": "2 Ti at 2.70 Å, 3 Pt (1 at 2.71, 1 at 2.76 and 1 at 2.83 Å) and 7 Pd at 2.76 to 2.85 Å [cuboctahedron]"}, "shortest_distances_of_other_pairs_Å": {"Ti–Ti": 3.87}, "lowest_mixture_of_other_formulas": [{"formula": "TiPd4Pt3", "space_group": "Immm", "share_of_atoms": 0.389, "formation_energy_eV_per_atom": -0.484, "structure_is_by_analogy": true}, {"formula": "TiPt3", "space_group": "P6_3/mmc", "share_of_atoms": 0.361, "formation_energy_eV_per_atom": -0.919, "structure_is_from": "the Materials Project"}, {"formula": "TiPd8", "space_group": "I4/mmm", "share_of_atoms": 0.25, "formation_energy_eV_per_atom": -0.357, "structure_is_by_analogy": true}], "energy_above_that_mixture_meV_per_atom": 6}, "structure": {"cell": {"a": 11.714, "b": 3.87, "c": 8.813, "beta": 115.87}, "sites": [["Ti", "4i", 0.0854, 0, 0.7558], ["Pd", "2a", 0, 0, 0], ["Pd", "4i", 0.1654, 0, 0.5007], ["Pd", "4i", 0.2558, 0, 0.2534], ["Pt", "2d", 0, 0.5, 0.5], ["Pt", "4i", 0.333, 0, 0.9984], ["Pt", "4i", 0.4226, 0, 0.748]], "relaxed_in": "r²SCAN", "before_relaxation": {"source": "a calculated one from the Alexandria database", "space_group": "C2/m", "cell": {"a": 11.816, "b": 3.907, "c": 8.865, "beta": 115.91}, "sites": [["Ti", "4i", 0.0854, 0, 0.7555], ["Pd", "2a", 0, 0, 0], ["Pd", "4i", 0.1648, 0, 0.5001], ["Pd", "4i", 0.2559, 0, 0.2531], ["Pt", "2d", 0, 0.5, 0.5], ["Pt", "4i", 0.333, 0, 0.999], ["Pt", "4i", 0.4225, 0, 0.7484]]}}, "notes_on_the_results": {"notes": ["The relaxed crystal is itself among the listed phases, one from Alexandria.", "No lower state came from starting with parallel or opposed spins."]}, "run_times": {"relaxation_and_ground_state": ["The learned potential PET-MAD, first guess at the structure, which DFT may not use (12 atoms): 15 s on 4 vCPUs (Intel Xeon).", "Our DFT code, r²SCAN single point, 9 runs (12 atoms): from 10 s (200 k-points, light settings) to 55 s (200 k-points, spin-polarised, light settings) on 4 vCPUs, summing to 5.2 min.", "Our DFT code, r²SCAN single point, 2 runs (12 atoms, 200 k-points, spin-polarised, light settings): 8 to 10 s each on 16 vCPUs.", "Our DFT code, r²SCAN relaxation (12 atoms, 240 k-points, 5 steps): 9 s on 16 vCPUs (AMD EPYC).", "Our DFT code, r²SCAN single point with band energies (12 atoms, 240 k-points, bands at 314 k-points): 44 s on 4 vCPUs (AMD EPYC 9R45).", "Our DFT code, r²SCAN single point with density of states (12 atoms, 108 k-points, 864-point k-mesh for the density of states): 36 s on 4 vCPUs (Intel Xeon Platinum 8259CL).", "Our DFT code, r²SCAN+SOC single point with density of states (12 atoms, 108 k-points, 864-point k-mesh for the density of states): 54 s on 16 vCPUs (Intel Xeon 6975P-C).", "Together these used 49 vCPU-minutes."]}}